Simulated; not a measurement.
{"formula": "Cs3TbEr2Se6", "space_group": "C2/m", "property": "effective masses", "method": {"name": "r²SCAN+rVV10 without spin–orbit coupling or phonons, as the bare bands' conductivity masses, averaged over each edge's carriers at 300 K", "program": "Our DFT code and BoltzTraP2 26.3.1", "known_error": "We have no test with 4f electrons in the core, and in our tests against HSE06 with spin–orbit coupling, r²SCAN's mean masses were 8% off for the electrons of 12 semiconductors and 13% off for the holes of nine, which were mostly too light."}, "notes": ["A carrier's mass is the harmonic mean over directions.", "The distance to the next band is the least at one k-point, among the states within 0.1 eV of the edge.", "Real 4f levels, which are left out, can lie within the gap, and then take the place of a band edge.", "Spin–orbit coupling splits a degenerate valence top, and can make the holes' density-of-states mass lighter.", "Coordinates of k are in the reciprocal axes of the conventional cell.", "The remaining notes are on the crystal's structure and ground state.", "Tb and Er are calculated as trivalent, with their 4f electrons held in the core, so those moments and levels are left out. Their PAW files are pslibrary's, regenerated with an added f projector that was set by agreement with VASP.", "The gap in r²SCAN+rVV10 is usually too narrow, but the 4f levels that are left out, above all Pr's and Tb's, can really lie inside a wide gap, and make the real one narrower still."], "caution": "Some of these results are doubtful; see the notes after them.", "values": {"electron_mass_mₑ": 0.45, "electron_masses_by_direction_mₑ": {"along a": 0.42, "along b": 0.42, "normal to the ab plane": 0.55}, "electron_density_of_states_mass_mₑ": 1.1, "effective_density_of_conduction_states_at_300_K_per_cm3": 3e+19, "conduction_bottom_at": "zone-boundary point k = (0.5, 0.5, −0.5)", "distance_to_the_next_conduction_band_eV": 0.51, "hole_mass_mₑ": 0.76, "hole_masses_by_direction_mₑ": {"along b": 0.54, "along a": 0.54, "normal to the ab plane": 4.0}, "hole_density_of_states_mass_mₑ": 1.5, "effective_density_of_valence_states_at_300_K_per_cm3": 4.5e+19, "valence_top_at": "Γ", "distance_to_the_next_valence_band_eV": 0.0}, "structure": {"cell": {"a": 7.247, "b": 12.552, "c": 8.652, "beta": 106.22}, "sites": [["Cs", "2a", 0, 0, 0], ["Cs", "4g", 0, 0.3343, 0], ["Tb", "2d", 0, 0.5, 0.5], ["Er", "4h", 0, 0.1667, 0.5], ["Se", "4i", 0.2252, 0, 0.6855], ["Se", "8j", 0.2304, 0.3317, 0.686]], "relaxed_in": "r²SCAN+rVV10", "starting_structure": "a calculated one from the Alexandria database"}, "ground_state": {"method": "r²SCAN+rVV10", "program": "our DFT code", "energy_above_hull_meV_per_atom": 1, "magnetic_order_without_4f_moments": "none"}, "notes_on_the_results": {"notes": ["Two bands meet at the valence top, to within 5 meV.", "A check of the slopes at some points suggests that the interpolation makes the holes about 8% too heavy."]}, "run_times": {"this_property": ["Our DFT code, r²SCAN+rVV10 single point with band energies, 6 runs (12 atoms, 24 k-points): from 13 s (bands at 46 k-points) to 50 s (bands at 258 k-points) on 16 vCPUs (Intel Xeon), summing to 3.3 min.", "BoltzTraP2, band interpolation and Boltzmann transport (12 atoms, 6 bands, 610 irreducible k-points): 32 s on 4 vCPUs (AMD EPYC).", "Together these used 55 vCPU-minutes."]}}